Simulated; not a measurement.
{"layers_of": "C6H6", "formula": "C6H6", "series": "Only the coverage changes.", "abbreviations": {"C6H6": "benzene, C6H6"}, "face": "CsCl-type RuSi(110)", "about": "Part of a network of reactions for the thermal atomic layer deposition of RuSi on itself. The slab was cut from the crystal at rev-vdW-DF2's lattice (a = 2.931 Å), and is 6.3 Å thick, with its lowest 50% of atoms held and Ru and Si outermost. In rev-vdW-DF2 it had the lowest surface energy of 8 endings of 5 low-index faces that aren't polar, each in its smallest cell, at chemical potentials midway between those of the film's equilibria with its two neighbouring solids. In rev-vdW-DF2's tests of this slab with Cl, CO and an adatom, a finer k-mesh than the energies' moved an energy of adsorption by up to 0.03 eV (1.5%), a wider cell (where the site was the same) by 0.02 eV (1.1%), and more held layers by 0.04 eV (2.2%), where the percentages are of those energies' mean size. The film is taken to be this form of the crystal, though it may grow in another, or be amorphous.", "method": "Plane-wave PAW DFT in our DFT code. rev-vdW-DF2 made the structures and vibrations, from starts that learned potentials proposed, and r²SCAN+rVV10, optB88-vdW and RPBE are single points on those structures. optB88-vdW is close kin to rev-vdW-DF2, so their agreement shows little. RPBE has no dispersion, so it binds large fragments too weakly, to the slab and to each other. A star marks what is adsorbed. Energies are electronic, with no zero-point energy unless they say so. PET-MAD ran with D3 dispersion. The slab is Ru56Si56, with its lowest 56 atoms held, in a cell of 1.70 nm² by 25 Å, with a dipole correction. Its k-mesh is 2×2 shifted for structures and 3×3 for energies, which are extrapolated from a Gaussian smearing of 0.2 eV. Each energy had a search for lower electronic states. rev-vdW-DF2's also tested for a magnet, and the other methods have spin only where it found one. Each layer is the lowest that was found with every copy whole and touching the slab, and with no atom of the slab over about 1.8 Å from its site. It has to repeat with the cell, so an order that doesn't fit is missed. Copies may not come within bonding distance, of about 1.25 single bonds, except by metal, Si or B atoms, or as bare P. Nothing here tests a layer against breaking up, or against a compound of the film. The cell holds only a few copies, and some counts can't pack evenly in it. So where the binding jumps, and by how much, depends on the cell as well as on the ligand. ", "known_errors": ["Against 9 binding energies of H, O and small molecules on Ru, Rh and Ir, derived from measurements, the mean absolute error was 0.33 eV (29% of the mean size) in rev-vdW-DF2, 0.49 (43%) in r²SCAN+rVV10, 0.33 (29%) in optB88-vdW and 0.29 (25%) in RPBE. In rev-vdW-DF2, all of them were too strong. RPBE's error is mostly that of NH₃ and two alkanes, which it binds too weakly or not at all. In rev-vdW-DF2, 7 differences between them of over 0.2 eV (0.61 on average) were 25% off, and 100% had the right sign. So rev-vdW-DF2 missed our pass mark (0.2 eV and 25%, with differences under 50% off and 85% right in sign). Trends between faces are barely tested. No measured case had a halogen, a precursor or a large ligand, or was on Mo or a compound.", "Against the 7 densest layers seen in vacuum on Ru and Rh, the mean absolute error was 0.10 of a layer (17% of the mean size) in rev-vdW-DF2, 0.14 (23%) in r²SCAN+rVV10, 0.10 (17%) in optB88-vdW and 0.08 (14%) in RPBE. Ours end where one more molecule binds by under 30 kT, partly at assumed temperatures, and Cl's and Br's were 56% and 31% too dense in rev-vdW-DF2, though slow sticking may limit the measured ones. Against 2 measured falls of binding with coverage on Ru, the mean absolute error was 0.18 eV (41% of the mean size) in rev-vdW-DF2, 0.15 (34%) in r²SCAN+rVV10, 0.18 (40%) in optB88-vdW and 0.07 (16%) in RPBE. So rev-vdW-DF2 met our pass mark (20% in the layers, and 0.2 eV and 50% in the falls). No measured case was of a large ligand, or on Mo or a compound.", "For 42 random fragments and faces, a search twice as long from another seed differed by 0.010 eV a copy on average over 216 counts (4% of their mean change with coverage), and 0.24 at worst, where no atom of the slab had moved by over 0.8 Å. Where one had, it was 0.037 eV a copy on average over 69 counts (11% of their mean change with coverage), and 0.23 at worst.", "In 54 random cases with no spin in the narrower cells, VASP's r²SCAN+rVV10 gave the changes in a copy's mean energy with coverage within 0.011 eV of this program's on average (2.4% of their mean size), and 0.05 eV at worst."], "search": "At each count the learned potential PET-MAD began 80 to 96 relaxations, of ordered and random arrangements and of changes to the lowest. Another learned potential also ranked the lowest, with short anneals. DFT relaxed up to 5 of each count, and a lower one may exist.", "reaction": "C6H6(g) → C6H6*", "how_to_read": "A further copy's energy is the mean for those added since the row before. Structures have z from the clean slab's highest atom, and leave out H. Distances between copies leave out H.", "clean_face_in_rev-vdW-DF2": {"sides_Å": [[14.36, 0.0], [-4.79, 11.84]], "repeats_of_its_smallest_cell": 14, "work_function_eV": 5.13, "highest_atoms_Å": "Si 8.38 8.46 -2.10; Si 10.77 5.08 -2.10; Si 13.16 1.69 -2.10; Si 5.98 6.77 -2.10; Si 8.38 3.39 -2.10; Si 10.77 0.00 -2.10; Si 1.20 8.46 -2.10; Si 3.59 5.08 -2.10; Si 5.98 1.69 -2.10; Si 3.59 10.15 -2.10; Si -1.20 6.77 -2.10; Si 1.20 3.39 -2.10; Si 3.59 0.00 -2.10; Si -3.59 10.15 -2.10; Ru 5.98 9.30 -2.20; Ru 8.37 5.92 -2.20; Ru 10.77 2.54 -2.20; Ru 3.59 7.61 -2.20; Ru 5.98 4.23 -2.20; Ru 8.38 0.85 -2.20; Ru -1.20 9.31 -2.20; Ru 1.20 5.92 -2.20; Ru 3.59 2.54 -2.20; Ru 1.20 11.00 -2.20; Ru 10.77 7.61 -2.20; Ru -1.20 4.23 -2.20; Ru 1.19 0.84 -2.20; Ru 8.37 11.00 -2.20; Si 7.18 10.15 0.00; Si 9.57 6.77 0.00; Si 11.97 3.39 0.00; Si 4.79 8.46 0.00; Si 7.18 5.08 0.00; Si 9.57 1.69 0.00; Si 0.00 10.15 0.00; Si 2.39 6.77 0.00; Si 4.79 3.38 0.00; Si 7.18 0.00 0.00; Si -2.39 8.46 0.00; Si 0.00 5.08 0.00; Si 2.39 1.69 0.00; Si 0.00 0.00 0.00; Ru 7.18 7.62 -0.16; Ru 9.57 4.23 -0.16; Ru 11.97 0.85 -0.16; Ru 4.79 5.92 -0.16; Ru 7.18 2.54 -0.16; Ru 4.79 11.00 -0.16; Ru 0.00 7.62 -0.16; Ru 2.40 4.23 -0.17; Ru 4.79 0.85 -0.16; Ru 2.40 9.31 -0.16; Ru -2.39 5.92 -0.16; Ru 0.00 2.54 -0.17; Ru -2.39 11.00 -0.16; Ru 9.57 9.31 -0.16"}, "layers": [{"copies": 1, "per_nm²": 0.6, "each_further_copy_eV": {"rev-vdW-DF2": -0.74, "r²SCAN+rVV10": -0.8, "optB88-vdW": -0.65, "RPBE": 0.69, "range": "1.49 eV, 207% of their mean size (0.15 eV without RPBE)", "signs": "differ, but only by RPBE's"}, "in_rev-vdW-DF2": {"copies_by_their_bonds": {"C to 1 Ru (×4)": 1}, "bonds_to_the_slab_Å": {"C–Ru": "2.36 to 2.47"}, "mean_bader_charge_e": -0.13, "work_function_eV": 4.62, "largest_move_of_a_slab_atom_Å": 0.18, "structure_Å": "C 6.94 1.59 2.17; C 5.74 0.76 2.18; C 4.48 1.36 2.41; C 4.41 2.75 2.75; C 5.54 3.54 2.75; C 6.82 2.99 2.40"}}, {"copies": 2, "per_nm²": 1.2, "each_further_copy_eV": {"rev-vdW-DF2": -0.59, "r²SCAN+rVV10": -0.61, "optB88-vdW": -0.52, "RPBE": 0.87, "range": "1.48 eV, 229% of their mean size (0.09 eV without RPBE)", "signs": "differ, but only by RPBE's"}, "mean_of_all_copies_eV": {"rev-vdW-DF2": -0.66, "r²SCAN+rVV10": -0.71, "optB88-vdW": -0.58, "RPBE": 0.78}, "in_rev-vdW-DF2": {"copies_by_their_bonds": {"C to 1 Ru (×4)": 2}, "bonds_to_the_slab_Å": {"C–Ru": "2.35 to 2.47"}, "to_the_nearest_other_copy_Å": "4.74", "mean_bader_charge_e": -0.18, "work_function_eV": 4.26, "largest_move_of_a_slab_atom_Å": 0.19, "structure_Å": "C 14.11 1.61 2.18; C 12.93 0.75 2.17; C 11.65 1.32 2.41; C 11.56 2.71 2.77; C 12.67 3.52 2.77; C 13.95 3.00 2.42; C 6.93 1.61 2.18; C 5.75 0.75 2.17; C 4.47 1.32 2.41; C 4.38 2.71 2.77; C 5.49 3.52 2.77; C 6.78 3.00 2.42"}}, {"copies": 5, "per_nm²": 2.9, "each_further_copy_eV": {"rev-vdW-DF2": 1.3, "r²SCAN+rVV10": 1.35, "optB88-vdW": 1.22, "RPBE": 2.64, "range": "1.42 eV, 87% of their mean size (0.13 eV without RPBE)", "signs": "agree"}, "mean_of_all_copies_eV": {"r²SCAN+rVV10": 0.53, "optB88-vdW": 0.5, "RPBE": 1.9}, "in_rev-vdW-DF2": {"copies_by_their_bonds": {"C to 1 Ru (×4)": 2, "C to 1 Ru; C to 1 Si": 2, "C to 1 Ru; C to 1 Si; H to 1 Ru": 1}, "bonds_to_the_slab_Å": {"C–Ru": "2.20 to 2.52", "C–Si": "1.92 to 1.94", "H–Ru": "1.83"}, "to_the_nearest_other_copy_Å": "3.38 to 3.61", "mean_bader_charge_e": -0.59, "work_function_eV": 4.14, "largest_move_of_a_slab_atom_Å": 0.54, "structure_Å": "C 5.08 11.93 2.16; C 5.09 10.53 2.39; C 6.31 9.87 2.75; C 7.50 10.55 2.75; C 7.55 11.94 2.42; C 6.35 12.66 2.18; C 6.30 2.64 4.21; C 6.46 1.22 4.03; C 5.84 0.57 3.00; C 5.07 1.34 2.01; C 5.58 2.76 1.90; C 5.84 3.43 3.20; C -0.43 3.33 2.40; C -0.39 4.73 2.72; C 0.80 5.42 2.73; C 2.03 4.76 2.40; C 2.04 3.36 2.18; C 0.78 2.62 2.17; C -2.16 9.35 4.69; C -2.52 10.75 4.51; C -2.49 11.33 3.28; C -2.08 10.48 2.12; C -2.59 9.06 2.32; C -2.16 8.50 3.63; C 9.32 5.80 4.69; C 9.57 4.39 4.47; C 9.49 3.85 3.22; C 9.16 4.75 2.09; C 9.74 6.15 2.32; C 9.34 6.68 3.66"}}], "denser_layers": "The search stopped once further copies bound over 3.5 eV more weakly than a lone one on PET-MAD. Beyond 2 in the cell further copies are unbound against C6H6(g) in every method, so those rows are forced packings. A real layer may saturate well before that.", "lower_structures": ["In rev-vdW-DF2, with 5 in the cell, a start in which a copy rose out of contact with the slab ended 1.27 eV a cell lower, so that layer is at best metastable."], "whether_the_methods_agree_on_further_copies": {"margin_eV": 0.05, "on_each_member's_sign": {"agree": 1, "disagree": 2}, "on_each_pair's_order": {"agree": 3, "disagree": 0}}, "notes_on_the_results": {"doubts": ["The layer of 3 has no energy. In DFT a copy rose out of contact with the slab.", "The layer of 4 has no energy. In DFT a copy rose out of contact with the slab."]}, "run_times": ["a search for a fragment's layers with the learned potential PET-MAD (172 atoms): 2,007 s on 16 vCPUs (Intel Xeon).", "anneals by molecular dynamics, and relaxations with a learned potential, and not DFT, 5 runs (124 to 172 atoms): 106 to 138 s each on one shared H100.", "relaxations with a learned potential, and not DFT, 5 runs (124 to 172 atoms): 2 to 3 s each on one shared H100.", "rev-vdW-DF2 relaxation of a slab in our DFT code, 29 runs (112 to 172 atoms): 51 to 1,210 s each on 16 vCPUs (AMD EPYC).", "rev-vdW-DF2 single point on a slab in our DFT code, with a search for lower electronic states, 5 runs (112 to 172 atoms): 32 to 551 s each on 16 vCPUs (AMD EPYC).", "r²SCAN+rVV10 single point on a slab in our DFT code, with a search for lower electronic states, 4 runs (112 to 172 atoms): 232 to 497 s each on 16 vCPUs (AMD EPYC).", "optB88-vdW single point on a slab in our DFT code, with a search for lower electronic states, 4 runs (112 to 172 atoms): 64 to 174 s each on 16 vCPUs (AMD EPYC, Intel Xeon).", "RPBE single point on a slab in our DFT code, with a search for lower electronic states, 4 runs (112 to 172 atoms): 51 to 105 s each on 16 vCPUs (AMD EPYC)."]}